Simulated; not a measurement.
{"material": "I4₁/amd Sn(101) on Pbcn W₂C(010)", "family": "joints between two conductors", "design": {"substrate": "W2C", "film": "Sn", "fit": 1}, "method": "One abrupt interface between two stoichiometric slabs in vacuum, at 0 K, with the film strained to the substrate. Indices are on the axes of each space group's standard setting. Each crystal was relaxed beforehand in r²SCAN+rVV10 in VASP. The learned potential PET-MAD ranked its faces and endings, and with D3 chose the arrangement, and but for magnetic metals and some other magnets set the film's thinning and inner displacements and each slab's far face, which DFT holds as they are. r²SCAN+rVV10 in our DFT code (PAW, 480 eV, dipole correction) relaxed up to 6 Å on each side of the interface, and the same atoms of each slab alone, for up to three pairs of endings. The values are those of the pair whose joined cell has the lowest energy in that DFT, once their unlike far faces are allowed for. The joined cells have the same atoms, and what one far face costs more than another is taken from single points of the same method, on slabs as wide as one repeat of the ending, which have those far faces, as the potential relaxed them, under the same top.", "check_against_measurements": {"summary": "The works were compared with published values for 30 pairs. The 6 pairs of solid elements, whose values rest on estimated surface energies, were 0.27 J/m² off (root mean square), but the 24 of a metal on a carbide, nitride or boride, mostly measured as liquid drops and then raised by 28% (the median by which the solid metals' calculated surface energies exceed their liquids' measured surface tensions), were 1.3 J/m² too high on average, and their differences hardly beat predicting none (1.15 against 1.26 J/m²). The work functions of 41 faces, nearly all of elements, were 0.31 eV off, and 0.11 eV too low on average. Works between other compounds, and the distance, are unchecked. About a fifth of the library was added after this comparison: most of its magnets, ordered alloys and semimetals, every crystal of over 24 atoms, and those with Pr, Nd or a noble gas.", "properties": {"work of separation": {"bar": "missed, with an error in a change of 1.18 J/m², against a bar of 0.45 and 1.44 for predicting no change", "least_change_taken_as_resolved": "1.45 J/m²"}, "contact potential": {"bar": "missed, with an error in a change of 0.41 eV, against a bar of 0.30 and 0.82 for predicting no change", "least_change_taken_as_resolved": "0.45 eV"}}}, "warnings": ["Nothing tests how far the two crystals would react in time, or whether this interface could be grown. Other faces, endings or oxygen contents can give very different values."], "caution": "Some of these results are doubtful; see the notes after them.", "substrate": {"formula": "W2C", "space_group": "Pbcn", "lattice_lengths_A": [4.705, 6.063, 5.194], "face": "(010)", "cells_in_the_ending": 1, "outer_planes_before_relaxing": "W₂C, W₂C at 1.5 Å", "on_the_relaxed_bare_face": "each element's outermost atom lies at a depth of 0.0 Å for C and 0.3 Å for W", "bare_work_function_eV": 4.45}, "film": {"formula": "Sn", "space_group": "I4_1/amd", "lattice_lengths_A": [5.836, 5.836, 3.185], "face": "(101)", "cells_in_the_ending": 1, "outer_planes_before_relaxing": "Sn, Sn at 0.7 Å, Sn at 2.8 Å", "note": "The lattice lengths are the unstrained crystal's, and the bare levels the strained film's.", "bare_work_function_eV": 4.05}, "fit": "5 cells of Sn(101) on 4 of W₂C(010), with [1-3-1] along [100], in 97.7 Å² and 146 atoms; the film is strained by +4.4% and −3.5% in the plane and +0.5% along its normal", "values": {"work_of_separation_J_per_m2": 2.76, "shortest_distance_across_A": 2.39, "contact_potential_eV": -0.4}, "standard_errors": {}, "definitions": {"work_of_separation_J_per_m2": "The energy to part the interface into two relaxed slabs, with the film still strained.", "shortest_distance_across_A": "The shortest distance between an atom of the substrate and one of the film.", "contact_potential_eV": "The film's work function less the substrate's, on the bare faces that join."}, "search": ["the learned potential PET-MAD, with D3's dispersion, relaxed 32 placings of 2 pairs of endings, and has a work of separation of 2.70 J/m² for this one", "W₂C ends, before relaxing and in one cell of its face, in W₂C, W₂C at 1.5 Å", "Sn ends, before relaxing and in one cell of its face, in Sn, Sn at 0.7 Å, Sn at 2.8 Å"], "other_endings": ["in the same DFT with W₂C ending in W₂C, W₂C at 1.6 Å, which ranks 0.18 J/m² behind: contact potential −0.70 eV and work of separation 2.84 J/m², with a bare work function of 4.75 eV for W₂C and Sn–C nearest across (its joined cell's furthest atom, of Sn, moved 2.38 Å; less sure, for a rearranged joined cell and a slab that may have changed form)"], "bonding": "shortest distance across 2.39 Å (Sn–C, the film's atom first); contacts within 1.17 times their covalent radii and 0.7 Å of both atoms' shortest: Sn–C 4.1 per nm² at 2.39–2.48 Å, Sn–W 20.5 per nm² at 2.78–3.15 Å", "structure": {"cell_A": [[9.41, 0.0, 0.0], [0.0, 10.388, 0.0], [0.0, 0.0, 38.4]], "symbols": "W W C C W W W W C C W W W W C C W W W W C C W W W W C C W W W W C C W W W W C C W W W W C C W W W W C C W W W W C C W W W W C C W W W W C C W W W W C C W W W W C C W W W W C C W W W W C C W W Sn Sn Sn Sn Sn Sn Sn Sn Sn Sn Sn Sn Sn Sn Sn Sn Sn Sn Sn Sn Sn Sn Sn Sn Sn Sn Sn Sn Sn Sn Sn Sn Sn Sn Sn Sn Sn Sn Sn Sn Sn Sn Sn Sn Sn Sn Sn Sn Sn Sn", "substrate_atoms": 96, "positions_from_the_learned_potential_A": [[3.61, 2.86, 7.43], [1.1, 4.92, 7.43], [2.35, 1.29, 7.09], [2.35, 3.89, 8.66], [1.09, 2.19, 8.65], [3.62, 0.4, 8.65], [1.22, 4.75, 10.24], [3.49, 3.04, 10.25], [0.0, 1.29, 10.24], [0.0, 3.89, 11.72], [3.49, 0.43, 11.72], [1.21, 2.17, 11.72], [3.57, 3.02, 13.27], [1.13, 4.77, 13.27], [2.35, 1.3, 13.27], [2.35, 3.89, 14.73], [1.13, 2.16, 14.75], [3.57, 0.44, 14.73], [1.22, 4.79, 16.27], [3.47, 3.01, 16.28], [9.4, 1.29, 16.35], [0.02, 3.9, 17.81], [3.48, 0.3, 17.64], [1.24, 2.3, 17.68], [3.61, 8.05, 7.43], [1.1, 10.11, 7.43], [2.35, 6.49, 7.09], [2.35, 9.08, 8.66], [1.09, 7.38, 8.65], [3.62, 5.59, 8.65], [1.22, 9.94, 10.24], [3.49, 8.23, 10.25], [0.0, 6.49, 10.24], [0.0, 9.09, 11.72], [3.49, 5.62, 11.72], [1.21, 7.36, 11.72], [3.57, 8.22, 13.27], [1.13, 9.96, 13.27], [2.36, 6.49, 13.26], [2.35, 9.09, 14.75], [1.14, 7.36, 14.73], [3.57, 5.63, 14.73], [1.25, 9.99, 16.32], [3.47, 8.19, 16.29], [0.0, 6.5, 16.32], [9.39, 9.1, 17.86], [3.45, 5.49, 17.65], [1.22, 7.51, 17.65], [8.31, 2.86, 7.43], [5.8, 4.92, 7.43], [7.05, 1.29, 7.09], [7.06, 3.89, 8.66], [5.79, 2.19, 8.65], [8.32, 0.4, 8.65], [5.92, 4.75, 10.24], [8.19, 3.04, 10.25], [4.7, 1.29, 10.24], [4.71, 3.89, 11.72], [8.19, 0.43, 11.72], [5.92, 2.17, 11.72], [8.28, 3.03, 13.27], [5.84, 4.77, 13.27], [7.06, 1.3, 13.26], [7.05, 3.9, 14.74], [5.84, 2.17, 14.73], [8.28, 0.44, 14.73], [5.96, 4.79, 16.32], [8.18, 3.0, 16.28], [4.71, 1.31, 16.31], [4.69, 3.91, 17.86], [8.15, 0.29, 17.63], [5.93, 2.33, 17.65], [8.31, 8.05, 7.43], [5.8, 10.11, 7.43], [7.05, 6.49, 7.09], [7.06, 9.08, 8.66], [5.79, 7.38, 8.65], [8.32, 5.59, 8.65], [5.92, 9.94, 10.24], [8.19, 8.23, 10.25], [4.7, 6.49, 10.24], [4.71, 9.09, 11.72], [8.19, 5.62, 11.72], [5.92, 7.36, 11.72], [8.27, 8.22, 13.27], [5.84, 9.96, 13.26], [7.05, 6.49, 13.27], [7.06, 9.09, 14.73], [5.83, 7.35, 14.75], [8.27, 5.63, 14.73], [5.92, 9.98, 16.26], [8.17, 8.2, 16.28], [4.7, 6.48, 16.35], [4.72, 9.1, 17.8], [8.18, 5.48, 17.65], [5.94, 7.49, 17.69], [8.78, 9.23, 31.31], [0.38, 2.14, 31.12], [9.26, 0.39, 28.67], [0.85, 3.69, 28.43], [0.27, 1.85, 25.97], [8.83, 9.36, 25.44], [0.73, 3.37, 23.19], [9.27, 0.54, 22.9], [1.92, 6.2, 20.0], [0.39, 3.8, 20.14], [1.25, 5.07, 31.31], [2.26, 8.38, 31.12], [1.74, 6.63, 28.67], [2.73, 9.92, 28.43], [2.15, 8.08, 25.97], [1.3, 5.21, 25.44], [2.66, 9.73, 22.96], [1.79, 6.9, 22.87], [3.49, 2.52, 19.47], [2.25, 9.26, 19.89], [3.14, 0.92, 31.31], [4.14, 4.22, 31.12], [3.62, 2.47, 28.67], [4.62, 5.77, 28.43], [4.03, 3.92, 25.97], [3.18, 1.05, 25.44], [4.5, 5.5, 23.01], [3.62, 2.68, 22.52], [5.11, 9.02, 20.1], [4.87, 6.08, 20.09], [5.02, 7.15, 31.31], [6.02, 0.06, 31.12], [5.5, 8.7, 28.67], [6.5, 1.61, 28.43], [5.91, 10.16, 25.97], [5.06, 7.28, 25.44], [6.37, 1.44, 22.96], [5.62, 8.97, 23.08], [6.93, 4.1, 19.9], [6.65, 1.07, 20.02], [6.9, 3.0, 31.31], [7.9, 6.3, 31.12], [7.38, 4.55, 28.67], [8.38, 7.85, 28.43], [7.8, 6.0, 25.97], [6.95, 3.13, 25.44], [8.31, 7.69, 22.54], [7.43, 4.82, 22.86], [0.2, 0.84, 20.01], [8.2, 7.71, 19.47]], "relaxed_positions_A": [[3.61, 2.86, 7.43], [1.1, 4.92, 7.43], [2.35, 1.29, 7.09], [2.35, 3.89, 8.66], [1.09, 2.19, 8.65], [3.62, 0.4, 8.65], [1.22, 4.75, 10.24], [3.49, 3.04, 10.25], [0.0, 1.29, 10.24], [0.0, 3.89, 11.72], [3.49, 0.43, 11.72], [1.21, 2.17, 11.72], [3.56, 3.02, 13.27], [1.14, 4.76, 13.26], [2.34, 1.29, 13.28], [2.35, 3.89, 14.75], [1.12, 2.15, 14.75], [3.57, 0.44, 14.75], [1.21, 4.77, 16.27], [3.47, 3.02, 16.29], [9.41, 1.28, 16.37], [0.02, 3.9, 17.85], [3.46, 0.28, 17.64], [1.23, 2.3, 17.69], [3.61, 8.05, 7.43], [1.1, 10.11, 7.43], [2.35, 6.49, 7.09], [2.35, 9.08, 8.66], [1.09, 7.38, 8.65], [3.62, 5.59, 8.65], [1.22, 9.94, 10.24], [3.49, 8.23, 10.25], [0.0, 6.49, 10.24], [0.0, 9.09, 11.72], [3.49, 5.62, 11.72], [1.21, 7.36, 11.72], [3.56, 8.22, 13.26], [1.14, 9.95, 13.26], [2.36, 6.49, 13.28], [2.35, 9.08, 14.76], [1.13, 7.35, 14.74], [3.58, 5.62, 14.73], [1.24, 9.96, 16.32], [3.49, 8.2, 16.3], [-0.0, 6.5, 16.35], [9.38, 9.08, 17.89], [3.46, 5.49, 17.66], [1.23, 7.5, 17.65], [8.31, 2.86, 7.43], [5.8, 4.92, 7.43], [7.05, 1.29, 7.09], [7.06, 3.89, 8.66], [5.79, 2.19, 8.65], [8.32, 0.4, 8.65], [5.92, 4.75, 10.24], [8.19, 3.04, 10.25], [4.7, 1.29, 10.24], [4.71, 3.89, 11.72], [8.19, 0.43, 11.72], [5.92, 2.17, 11.72], [8.26, 3.03, 13.26], [5.85, 4.75, 13.26], [7.06, 1.29, 13.27], [7.06, 3.89, 14.77], [5.83, 2.15, 14.74], [8.28, 0.43, 14.73], [5.94, 4.77, 16.32], [8.19, 3.01, 16.31], [4.71, 1.31, 16.35], [4.68, 3.89, 17.89], [8.17, 0.29, 17.64], [5.94, 2.31, 17.66], [8.31, 8.05, 7.43], [5.8, 10.11, 7.43], [7.05, 6.49, 7.09], [7.06, 9.08, 8.66], [5.79, 7.38, 8.65], [8.32, 5.59, 8.65], [5.92, 9.94, 10.24], [8.19, 8.23, 10.25], [4.7, 6.49, 10.24], [4.71, 9.09, 11.72], [8.19, 5.62, 11.72], [5.92, 7.36, 11.72], [8.27, 8.21, 13.27], [5.84, 9.95, 13.26], [7.05, 6.49, 13.28], [7.05, 9.08, 14.75], [5.83, 7.35, 14.76], [8.27, 5.63, 14.75], [5.91, 9.97, 16.27], [8.17, 8.21, 16.29], [4.7, 6.47, 16.38], [4.73, 9.1, 17.85], [8.16, 5.47, 17.64], [5.93, 7.48, 17.69], [8.84, 9.25, 31.41], [0.43, 2.16, 31.21], [9.32, 0.41, 28.76], [0.91, 3.71, 28.52], [0.32, 1.87, 26.06], [8.88, 9.38, 25.54], [0.78, 3.39, 23.28], [9.29, 0.53, 22.94], [1.93, 6.28, 20.05], [0.58, 3.73, 20.21], [1.31, 5.1, 31.41], [2.31, 8.4, 31.21], [1.79, 6.65, 28.76], [2.79, 9.94, 28.52], [2.21, 8.1, 26.06], [1.36, 5.23, 25.54], [2.74, 9.85, 23.01], [1.88, 6.93, 22.97], [3.53, 2.42, 19.52], [2.39, 9.28, 19.96], [3.19, 0.94, 31.41], [4.2, 4.24, 31.21], [3.68, 2.49, 28.76], [4.67, 5.79, 28.52], [4.09, 3.95, 26.06], [3.24, 1.07, 25.54], [4.56, 5.5, 23.07], [3.64, 2.64, 22.6], [5.29, 8.93, 20.17], [4.9, 5.96, 20.06], [5.07, 7.17, 31.41], [6.08, 0.09, 31.21], [5.56, 8.72, 28.76], [6.55, 1.63, 28.52], [5.97, 10.18, 26.06], [5.12, 7.3, 25.54], [6.45, 1.51, 23.01], [5.64, 9.03, 23.18], [7.08, 4.1, 19.99], [6.68, 1.09, 20.04], [6.96, 3.02, 31.41], [7.96, 6.32, 31.21], [7.44, 4.57, 28.76], [8.44, 7.87, 28.52], [7.85, 6.02, 26.06], [7.0, 3.15, 25.54], [8.39, 7.78, 22.67], [7.5, 4.87, 23.0], [0.23, 0.76, 19.99], [8.23, 7.62, 19.53]], "largest_force_eV_per_A": 0.048}, "notes_on_the_results": {"warnings": ["The joined cell has rearranged, moving an atom of Sn in Sn by 2.5 Å, and another search could end elsewhere.", "In the joined cell, through much of the slab of Sn, some distances between neighbours have changed by about 0.3 Å beyond any strain, so it may no longer have the structure that is named.", "The comparison with measurements ranked the pairs of endings by their works of separation less the learned potential's costs of cutting their faces, and wasn't repeated with this ranking."]}, "run_times": ["structure search with the learned potential PET-MAD and D3 (146 atoms): 293 s on 16 vCPUs (AMD EPYC).", "r²SCAN+rVV10 relaxation of a slab in our DFT code, 5 runs (50 to 146 atoms): 65 to 476 s each on 16 vCPUs (AMD EPYC).", "r²SCAN+rVV10 single point of a slab in our DFT code, 2 runs (146 atoms): 201 to 323 s each on 60 vCPUs (AMD EPYC, Intel Xeon).", "r²SCAN+rVV10 single point of a slab in our DFT code, 3 runs (50 to 96 atoms): 79 to 172 s each on 16 vCPUs (AMD EPYC, Intel Xeon).", "r²SCAN+rVV10 single points of two or three slabs that differ in their far faces, for the ranking, in our DFT code (24 to 36 atoms): 157 s on 16 vCPUs (Intel Xeon)."]}